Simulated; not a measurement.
{"material": "amorphous Co₆₆Nb₁₈Ta₁₆", "nominal_atomic_percent": {"Co": 66.0, "Nb": 18.0, "Ta": 16.0}, "how_its_cells_were_made": "The learned potential PET-OMat-S 1.0 cooled 4 melts of about 100 atoms (starting temperature 2000 to 2300 K) at 15 to 18 K/ps, with its pressure corrected to DFT's, to 45% of their starting temperature, and then to 300 K in a few ps. VASP, in r²SCAN at one k-point, with collinear spin from a ferromagnetic start, then relaxed each glass's atoms and volume at 0 K. So fast a quench leaves more disorder than a real glass has, and the composition may really crystallise or unmix.", "cell": "Number 4 of 4. One cell's values scatter about the glass's.", "atoms_in_the_cell": {"Co": 66, "Nb": 18, "Ta": 16}, "structure": {"method": "A learned potential's quench, relaxed in r²SCAN by VASP.", "cubic_cell_side_angstrom": 10.946, "positions_angstrom": {"Co": [[0.35, 5.96, 4.76], [4.15, 7.48, 7.51], [6.71, 4.06, 6.12], [7.57, 8.0, 10.14], [7.02, 7.34, 3.36], [6.44, 8.05, 7.88], [3.15, 5.21, 7.45], [3.43, 3.93, 2.61], [9.9, 10.63, 4.74], [10.9, 7.8, 8.8], [5.82, 5.63, 7.88], [4.2, 4.79, 9.54], [6.13, 1.87, 5.42], [2.56, 0.56, 10.44], [6.8, 5.71, 10.03], [1.61, 8.63, 2.04], [5.47, 8.96, 2.77], [10.24, 9.48, 2.35], [10.18, 4.33, 1.12], [4.8, 5.82, 5.74], [2.3, 6.65, 8.94], [3.38, 9.7, 6.12], [4.19, 1.7, 3.41], [4.66, 3.53, 7.09], [5.36, 4.81, 0.9], [9.77, 4.48, 3.51], [5.15, 9.43, 0.15], [7.32, 4.83, 4.09], [5.13, 0.76, 10.28], [4.81, 3.67, 4.65], [8.62, 1.89, 9.18], [0.73, 5.94, 10.52], [1.79, 4.21, 9.25], [10.7, 8.38, 0.24], [9.88, 2.01, 0.37], [9.18, 6.66, 3.91], [8.92, 0.48, 2.27], [10.67, 10.16, 7.57], [8.8, 7.63, 1.49], [6.19, 7.28, 1.09], [0.43, 8.29, 4.05], [0.17, 3.65, 5.23], [0.83, 10.1, 9.57], [8.53, 6.66, 8.04], [1.81, 3.06, 7.03], [8.57, 8.88, 3.94], [4.66, 10.63, 4.25], [10.25, 3.87, 9.66], [6.01, 3.31, 9.81], [2.22, 1.71, 2.11], [2.09, 2.34, 4.36], [9.22, 5.1, 5.96], [5.87, 0.46, 1.95], [10.05, 2.95, 7.27], [1.15, 4.24, 2.86], [2.05, 0.32, 7.75], [8.56, 2.92, 2.26], [1.1, 9.62, 5.88], [3.23, 8.6, 3.8], [1.93, 8.78, 7.96], [2.37, 6.5, 3.22], [8.76, 8.97, 8.19], [8.12, 3.81, 10.85], [7.76, 9.34, 6.07], [5.81, 10.59, 6.54], [3.81, 7.79, 1.56]], "Nb": [[7.45, 9.54, 1.37], [0.08, 6.51, 2.05], [7.79, 5.43, 1.76], [7.34, 6.63, 5.89], [10.04, 7.86, 6.18], [9.38, 10.43, 10.17], [2.21, 7.31, 5.89], [4.83, 7.27, 9.95], [7.34, 1.46, 0.32], [0.44, 1.23, 5.95], [7.19, 0.1, 4.18], [4.13, 10.05, 8.53], [1.79, 10.72, 3.84], [6.13, 1.7, 7.97], [5.3, 8.38, 5.34], [4.24, 2.53, 0.72], [6.84, 10.23, 9.19], [8.64, 2.66, 5.06]], "Ta": [[0.31, 1.62, 9.01], [3.37, 2.31, 8.93], [2.56, 4.64, 5.09], [2.29, 8.54, 10.65], [0.24, 5.33, 7.57], [8.12, 4.21, 8.18], [10.79, 2.03, 3.06], [9.34, 6.18, 10.3], [8.7, 0.55, 7.13], [2.89, 5.6, 0.71], [3.6, 10.51, 1.66], [1.27, 3.13, 0.4], [6.22, 2.96, 2.75], [0.63, 0.1, 0.95], [4.95, 5.97, 3.14], [3.65, 1.31, 6.06]]}}, "density": {"method": "The volume that VASP's r²SCAN gave after the learned potential's quench.", "known_error": "Against 31 measured amorphous metals it was 3% high on average, and its root-mean-square error in a change was 9%.", "g_per_cm3": 10.7}}